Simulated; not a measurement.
{"material": "amorphous B₅₂C₄₈ at 2.981 g/cm³", "family": "covalent amorphous films", "design": {"base": "B", "second": "C", "second_percent": 48, "third": null, "third_percent": 0, "fourth": null, "fourth_percent": 0, "packing": 103}, "nominal_atomic_percent": {"B": 52.0, "C": 48.0}, "method": "One cell of this glass, which learned potentials quenched from the melt and DFT then relaxed. One cell's values scatter about the glass's. Springs hindered gas molecules from forming while it was hot, and where there is Si they also hinder any O from bonding to C or H. The density is an input. So fast a quench leaves far more dangling bonds than a real film has, and the composition may really crystallise or unmix. VASP then calculated the cells in r²SCAN+rVV10 at one k-point, without spin. A cell counts as relaxed if no force is over 0.15 eV/Å. A learned potential proposes how the ions follow a strain or a field, and directions in which it slides are pinned. That can leave one cell's modulus a fifth too high. The moduli are Voigt's averages, an upper bound. Neighbours are counted within 0.4 Å of the sum of their covalent radii but not across four-membered rings, and their means are over the atoms other than hydrogen. The mean bond length averages each kind of bond's median, and leaves out bonds to hydrogen. The formation energy is from the elements' crystals and molecules, whose runs had their own cutoff and k-meshes, with no correction. The electrons' responses are plain r²SCAN's. The spectrum is of independent electrons on a finer mesh, with the empty bands raised by HSE06's shift. The index is at 633 nm, from ε∞ in a finite field, with that spectrum's dispersion. A defect's absorption can pull a cell's index below √ε∞.", "check_against_measurements": {"summary": "Against measurements on deposited films, at their measured densities, this method's mean error, and its root-mean-square error in a change, were: Young's modulus 15% high and 31% (9 cases, and 4 with no value); index 31% high and 76% (10 cases, and 7 with no value); dielectric constant κ 4% low and 23% (13 cases, and 1 with no value). Over amorphous materials of all sorts, they were 1% high and 2% for 50 bond lengths, and 1% high and 13% for 53 coordination numbers. The index did no better than predicting no change. No formation energy or thermal conductivity was compared.", "properties": {"Young's modulus": {"bar": "missed, with an error in a change of 31%, against a bar of 22% and 143% for predicting no change", "least_change_taken_as_resolved": "37%"}, "dielectric constant κ": {"bar": "missed, with an error in a change of 23%, against a bar of 15% and 40% for predicting no change", "least_change_taken_as_resolved": "27%"}, "mean bond length": {"bar": "missed, with an error in a change of 2.7% among films, against a bar of 2% and 22% for predicting no change", "least_change_taken_as_resolved": "4%"}, "mean coordination number": {"bar": "missed, with an error in a change of 13% (15% among films), against a bar of 10% and 69% for predicting no change", "least_change_taken_as_resolved": "17%"}}, "failed": {"refractive index": "an error in a change of 76%, against a bar of 3.5% and 18% for predicting no change"}}, "atoms_in_the_cell": {"B": 52, "C": 48}, "density_g_per_cm3": 2.981, "youngs_modulus_gpa": 546.648, "mean_coordination": 4.74, "mean_bond_length_angstrom": 1.641, "formation_energy_ev_per_atom": 0.44, "pressure_gpa": 25.345, "bulk_modulus_gpa": 343.633, "shear_modulus_gpa": 221.339, "hse06_gap_between_levels_at_gamma_ev": 0.593, "failures": ["It gave no response to a field. Its ε∞ was very uneven or far too large, as a level in the gap can make it, and is left out."], "structure_from_the_learned_potential": {"cubic_cell_side_angstrom": 8.592, "positions_angstrom": {"B": [[4.855, 6.697, 2.276], [0.513, 1.77, 0.682], [4.224, 3.903, 1.591], [0.697, 5.927, 0.321], [0.789, 5.021, 5.921], [2.078, 1.412, 3.809], [2.119, 5.07, 2.672], [2.324, 2.519, 5.276], [4.616, 4.555, 6.535], [1.185, 7.505, 8.426], [0.922, 7.355, 1.546], [5.225, 5.985, 4.904], [3.133, 5.822, 3.997], [6.379, 6.678, 0.334], [0.881, 1.43, 5.482], [2.166, 4.872, 0.099], [2.615, 2.341, 8.411], [5.161, 0.806, 8.216], [7.911, 7.295, 5.082], [3.545, 5.897, 8.592], [2.792, 5.124, 5.523], [2.848, 1.516, 2.218], [5.198, 4.52, 2.947], [6.573, 2.701, 1.263], [3.944, 3.128, 3.152], [5.569, 2.631, 5.455], [7.894, 7.433, 6.779], [0.595, 3.176, 5.751], [6.954, 4.533, 2.731], [8.459, 4.31, 8.355], [6.841, 0.303, 8.349], [6.97, 4.974, 6.496], [2.726, 7.69, 2.126], [5.963, 0.358, 1.188], [3.093, 3.699, 6.485], [1.97, 6.251, 6.414], [0.89, 7.359, 4.345], [3.242, 6.781, 5.466], [6.916, 1.15, 3.903], [2.539, 7.595, 4.126], [7.548, 1.931, 7.46], [6.298, 3.845, 4.265], [5.883, 4.339, 1.419], [0.905, 4.026, 2.025], [0.556, 5.723, 2.068], [7.831, 0.654, 1.181], [3.17, 7.62, 0.159], [6.595, 0.106, 5.299], [1.688, 6.564, 3.102], [8.557, 5.83, 4.276], [5.087, 7.18, 7.23], [2.964, 0.735, 7.002]], "C": [[4.688, 7.184, 5.717], [5.527, 1.422, 3.374], [6.545, 2.887, 8.208], [8.097, 2.115, 6.029], [3.626, 6.579, 1.415], [1.523, 3.827, 3.379], [6.033, 7.426, 1.691], [4.578, 2.793, 6.649], [3.083, 5.016, 1.39], [7.267, 8.152, 3.898], [3.203, 0.242, 3.36], [2.541, 2.885, 3.723], [0.458, 8.381, 7.397], [4.027, 8.461, 7.806], [1.534, 0.268, 6.426], [4.588, 0.396, 3.92], [8.364, 8.137, 2.117], [6.952, 4.344, 7.91], [8.034, 5.976, 5.999], [8.038, 2.117, 3.304], [0.82, 3.94, 7.131], [7.199, 7.282, 2.602], [8.342, 0.835, 8.19], [6.641, 7.532, 7.673], [0.138, 8.491, 3.562], [1.842, 7.637, 5.606], [5.486, 1.63, 1.924], [6.014, 5.203, 0.113], [4.039, 2.657, 0.36], [5.118, 8.339, 5.0], [5.847, 4.732, 5.515], [3.375, 2.031, 6.321], [0.416, 4.152, 4.353], [4.166, 2.189, 1.718], [5.152, 2.738, 3.992], [6.844, 1.639, 5.522], [0.178, 3.262, 0.996], [2.015, 8.392, 0.896], [1.933, 1.284, 0.928], [5.125, 2.422, 7.975], [2.091, 6.292, 7.939], [7.74, 3.534, 3.756], [4.777, 5.55, 7.805], [4.63, 5.84, 3.518], [7.963, 2.172, 1.791], [0.578, 1.236, 3.867], [2.108, 3.679, 7.724], [7.741, 5.879, 2.873]]}}, "structure_relaxed_by_dft": {"cubic_cell_side_angstrom": 8.592, "positions_angstrom": {"B": [[4.848, 6.654, 2.281], [0.533, 1.795, 0.671], [4.218, 3.883, 1.518], [0.689, 5.923, 0.332], [0.675, 5.109, 5.972], [2.063, 1.364, 3.726], [2.136, 5.041, 2.695], [2.335, 2.559, 5.277], [4.583, 4.556, 6.534], [1.2, 7.513, 8.403], [0.88, 7.332, 1.502], [5.237, 5.897, 4.872], [3.15, 5.795, 3.981], [6.344, 6.702, 0.356], [0.875, 1.447, 5.477], [2.124, 4.838, 0.142], [2.616, 2.334, 8.392], [5.158, 0.765, 8.174], [7.835, 7.321, 5.063], [3.543, 5.862, 0.027], [2.93, 5.095, 5.573], [2.871, 1.472, 2.206], [5.178, 4.36, 2.956], [6.591, 2.672, 1.269], [3.903, 3.084, 3.118], [5.582, 2.789, 5.474], [7.862, 7.492, 6.747], [0.682, 3.23, 5.685], [7.023, 4.524, 2.635], [8.421, 4.383, 8.366], [6.864, 0.266, 8.426], [6.946, 5.0, 6.513], [2.745, 7.703, 2.11], [5.924, 0.36, 1.201], [3.091, 3.656, 6.519], [1.988, 6.208, 6.408], [0.9, 7.368, 4.36], [3.285, 6.756, 5.454], [6.898, 1.227, 3.917], [2.566, 7.572, 4.127], [7.633, 1.982, 7.525], [6.361, 3.846, 4.277], [5.893, 4.305, 1.41], [0.868, 3.95, 2.068], [0.613, 5.751, 2.075], [7.852, 0.665, 1.205], [3.112, 7.558, 0.099], [6.61, 0.184, 5.331], [1.692, 6.513, 3.179], [8.558, 5.838, 4.239], [5.074, 7.136, 7.223], [2.959, 0.738, 7.008]], "C": [[4.753, 7.162, 5.684], [5.51, 1.487, 3.384], [6.545, 2.894, 8.225], [8.139, 2.16, 6.105], [3.604, 6.531, 1.448], [1.5, 3.778, 3.375], [5.981, 7.445, 1.715], [4.57, 2.784, 6.653], [3.088, 4.989, 1.403], [7.242, 8.202, 3.896], [3.208, 0.215, 3.331], [2.543, 2.836, 3.705], [0.465, 8.374, 7.382], [4.018, 8.428, 7.801], [1.54, 0.279, 6.407], [4.581, 0.436, 3.933], [8.356, 8.13, 2.132], [6.939, 4.369, 7.921], [7.97, 6.015, 5.991], [8.041, 2.121, 3.285], [0.751, 3.968, 7.119], [7.181, 7.299, 2.595], [8.347, 0.827, 8.211], [6.631, 7.538, 7.68], [0.133, 8.482, 3.581], [1.813, 7.61, 5.609], [5.486, 1.653, 1.929], [5.999, 5.229, 0.123], [4.047, 2.689, 0.358], [5.129, 8.373, 4.997], [5.876, 4.644, 5.534], [3.375, 2.013, 6.323], [0.412, 4.152, 4.362], [4.159, 2.121, 1.675], [5.145, 2.851, 3.957], [6.847, 1.768, 5.525], [0.219, 3.288, 0.958], [2.003, 8.38, 0.91], [1.922, 1.265, 0.95], [5.139, 2.36, 7.953], [2.105, 6.268, 7.957], [7.747, 3.558, 3.743], [4.762, 5.552, 7.798], [4.645, 5.743, 3.488], [7.955, 2.182, 1.79], [0.569, 1.236, 3.887], [2.054, 3.657, 7.736], [7.737, 5.888, 2.852]]}}, "run_times": ["melt and quenches on learned NEPs in LAMMPS, and an anneal on PET-MAD-S 1.6, 6 runs (100 atoms): 4,508 to 6,473 s each on 4 vCPUs (AMD EPYC).", "r²SCAN+rVV10 relaxation in VASP, 6 runs (100 atoms): 276 to 836 s each on 16 vCPUs (AMD EPYC, Intel Xeon).", "r²SCAN response to a field in VASP, 3 runs (100 atoms): 490 to 884 s each on 16 vCPUs (AMD EPYC, Intel Xeon).", "r²SCAN+rVV10 force constants in VASP, 3 runs (100 atoms): 371 to 973 s each on 16 vCPUs (AMD EPYC, Intel Xeon).", "r²SCAN+rVV10 elastic constants in VASP, 6 runs (100 atoms): 525 to 1,221 s each on 16 vCPUs (AMD EPYC, Intel Xeon).", "HSE06 levels in VASP, 4 runs (100 atoms): 29 to 61 s each on 16 vCPUs (AMD EPYC, Intel Xeon).", "r²SCAN optical spectrum in VASP, 4 runs (100 atoms): 181 to 189 s each on 16 vCPUs (AMD EPYC).", "r²SCAN response to a field in VASP, with no result: 1,075 s on 16 vCPUs (Intel Xeon)."]}